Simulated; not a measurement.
{"formula": "Bi2MnPd3O8", "space_group": "P-1", "property": "band gap", "method": {"name": "HSE06, without phonons or spin–orbit coupling", "program": "dft", "known_error": "In our tests HSE06 and r²SCAN disagreed on which magnets are half-metals, as on Co₂MnSi and Co₂FeSi, and we have no test of one spin's gap against measurement."}, "notes": ["HSE06 exaggerates a metal's splitting of the spins, and can make a half-metal of one that really has no such gap, or no moments.", "The calculation keeps the crystal's symmetry, so it could miss a gap that needs orbitals or charges to order, or atoms to pair.", "The remaining notes are on the crystal's structure and ground state.", "r²SCAN+U can choose the wrong magnetic order, or give one to a crystal that really has none."], "caution": "Some of these results are doubtful; see the notes after them.", "values": {"band_gap_eV": 0.0, "gap_of_one_spin_eV": 1.96, "sizes_of_the_largest_moments_within_atomic_spheres_μB": {"Mn": 3.17, "Pd": 0.23}}, "structure": {"cell": {"a": 5.608, "b": 6.016, "c": 6.442, "alpha": 114.08, "beta": 96.77, "gamma": 110.76}, "sites": [["Bi", "2i", 0.3554, 0.7413, 0.6474], ["Mn", "1a", 0, 0, 0], ["Pd", "1b", 0, 0, 0.5], ["Pd", "1c", 0, 0.5, 0], ["Pd", "1e", 0.5, 0.5, 0], ["O", "2i", 0.0226, 0.3732, 0.2484], ["O", "2i", 0.1316, 0.8971, 0.2201], ["O", "2i", 0.3397, 0.3593, 0.6462], ["O", "2i", 0.364, 0.1455, 0.9947]], "relaxed_in": "r²SCAN+U (U = 1.7 eV on Mn)", "starting_structure": "a guess, made by putting other elements into another crystal's structure, and relaxing or resizing it with learned potentials"}, "ground_state": {"method": "r²SCAN+U", "program": "dft", "energy_above_hull_meV_per_atom": 0, "band_gap_eV": 0.0, "band_gap_with_spin_orbit_eV": 0.0, "magnetic_order": "ferromagnetic"}, "notes_on_the_results": {"notes": ["It is a half-metal in HSE06: the minority spin has a gap of 1.96 eV, with the Fermi level about 0.5 eV above the gap's lower edge.", "In r²SCAN+U it isn't a half-metal.", "HSE06's run for the gap ends with other moments than the ground state's: the net moment per formula unit goes from 3.48 to 3.00 μB.", "The remaining notes are on the crystal's structure and ground state.", "The ground state's Fermi level lies about 0.4 eV below a gap of about 0.4 eV, with 1 hole between them for every 14 atoms.", "The crystal comes out as a metal with its U, which suits insulators: a U favours moments, and an order of charges or orbitals that would open a gap can be missed."]}, "run_times": {"this_property": ["HSE06 single point with band energies, 2 runs (14 atoms, 100 k-points, bands at 11 k-points, spin-polarised): 20 to 31 min each on 16 vCPUs (AMD EPYC).", "PBEsol+U single point, 2 runs (14 atoms, 3×3×3 k-mesh, spin-polarised): 13 to 14 s each on 4 vCPUs (AMD EPYC).", "PBEsol+U search for the lowest filling of the orbitals (14 atoms, 3×3×3 k-mesh, spin-polarised, light settings): 14 s on 4 vCPUs (AMD EPYC).", "Together these used 14 vCPU-hours."]}}